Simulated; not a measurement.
{"formula": "CoAl", "space_group": "Pm-3m", "property": "relaxed structure and formation energy", "method": {"name": "r²SCAN", "program": "dft", "known_error": "On magnetic metals in our tests, it missed measured formation enthalpies by 0.08 eV per atom and volumes by 2% on average."}, "notes": ["A learned potential took the relaxation's first steps, and DFT finished it. No distortion of lower symmetry was looked for, except any that an order of spins or orbitals brings, so the crystal may be unstable against one.", "The hull is built from a list of measured and predicted phases of these elements, in the same method. Most of those were relaxed by a learned potential and then loosely by DFT, which in a few left the potential's cell as it was.", "In our tests the cohesive energies of 22 transition metals missed by 0.4 eV per atom on average, and a compound carries its elements' errors in proportion.", "The states at the Fermi level are averaged over about 0.1 eV.", "The formation energy is relative to ferromagnetic fcc Co (lower in r²SCAN than its usual form) and fcc Al.", "Our list of phases has no other structure of this formula, so none was compared.", "r²SCAN puts the magnetic metals Cr, Fe and Co too low in energy beside many of their compounds, so one that has been made can seem unstable, most of all where that element is among its competing phases. In our tests, the formation energies of CoSb, Co₂P, Zr₂Co, HfCo₂, FeGe, FeSi and Cr₃Si lay about 0.1 to 0.2 eV per atom above measured ones, but those of Pt's alloys with Cr or Fe (CrPt₃, FePt, FePt₃ and Fe₃Pt) lay about as far below.", "r²SCAN can give a metal moments that are too large, or that the real one lacks, and can choose the wrong order."], "caution": "Some of these results are doubtful; see the notes after them.", "values": {"formation_energy_eV_per_atom": -0.537, "energy_above_hull_meV_per_atom": 0, "cohesive_energy_eV_per_atom": 4.7, "band_gap_eV": 0.0, "states_at_fermi_level_per_eV_per_atom": 0.18, "unenhanced_sommerfeld_coefficient_mJ_per_K2_per_mol_of_atoms": 0.43, "density_g_per_cm3": 6.27, "volume_Å3_per_atom": 11.38, "magnetic_order": "antiferromagnetic", "kind_of_order_is_decided_in_this_method": true, "net_moment_μB_per_formula_unit": 0.0, "dimensions_of_bonding": 3, "is_polar": false, "nearest_neighbours_Å": {"Co–Al": 2.45}, "neighbours": {"Co": "8 Al at 2.45 Å and 6 Co at 2.83 Å", "Al": "8 Co at 2.45 Å and 6 Al at 2.83 Å"}, "lowest_mixture_of_other_formulas": [{"formula": "Co5Al6", "space_group": "Immm", "share_of_atoms": 0.733, "formation_energy_eV_per_atom": -0.462, "structure_is_from": "Alexandria"}, {"formula": "Co5Al3", "space_group": "Cmmm", "share_of_atoms": 0.267, "formation_energy_eV_per_atom": -0.377, "structure_is_by_analogy": true}], "energy_above_that_mixture_meV_per_atom": -98}, "measured": ["The measured enthalpy of formation is −0.561 ± 0.03 eV per atom, by calorimetry, though another measurement gave -0.694 eV, taken here to be of the form with space group Pm-3m (quoted by Saal and Wolverton, arXiv:1210.1364, 2012).", "The measured bulk modulus is 162 GPa (quoted by Liu et al., PLoS One, 2015).", "The measured melting point is 1946 K, by differential thermal analysis (Stein et al., Intermetallics, 2013).", "A measured enthalpy of formation is usually for about 298 K, and from the elements in their standard states. It includes zero-point motion and the heat that the compound and its elements take up from 0 K, which a calculated formation energy leaves out.", "Measured: band gap 0 eV (metallic, no gap).", "Measured: density 6.04 g/cm³.", "Measured: density 6.07 g/cm³ (pycnometric).", "Measured: density 6.14 g/cm³ (B2, from lattice parameters).", "Measured: formation enthalpy -26.4 kcal/mol (CsCl type).", "Measured: formation enthalpy -108 kJ/mol (give or take 0.03, by calorimetry, though another measurement gave -0.694 eV)."], "structure": {"cell": {"a": 2.834}, "sites": [["Co", "1a", 0, 0, 0], ["Al", "1b", 0.5, 0.5, 0.5]], "relaxed_in": "r²SCAN", "before_relaxation": {"source": "a calculated one from the Materials Project", "space_group": "Pm-3m", "cell": {"a": 2.819}, "sites": [["Co", "1a", 0, 0, 0], ["Al", "1b", 0.5, 0.5, 0.5]]}}, "notes_on_the_results": {"notes": ["The relaxed crystal is itself among the listed phases, one from the Materials Project, and the Materials Project or the COD lists a sample in its space group.", "In its magnetic order, a distortion strains the crystal by up to 1.7%, which is averaged out in the structure that is given.", "Its electrons could fill whole bands, but these overlap the next by at least 1.57 eV."]}, "run_times": {"relaxation_and_ground_state": ["r²SCAN single point, 7 runs: from 2 s (2 atoms, 3,456 k-points, light settings) to 18 s (4 atoms, 1,728 k-points, spin-polarised, light settings) on 4 vCPUs (AMD EPYC), summing to 53 s.", "r²SCAN single point (8 atoms, 864 k-points, spin-polarised, light settings): 12 s on 16 vCPUs (Intel Xeon).", "r²SCAN relaxation, 4 runs (spin-polarised): from 16 s (2 atoms, 4,000 k-points, 5 steps) to 22 s (2 atoms, 10,976 k-points, 4 steps) on 4 vCPUs (AMD EPYC), summing to 74 s.", "r²SCAN relaxation (4 atoms, 5,488 k-points, spin-polarised, 5 steps): 25 s on 16 vCPUs (AMD EPYC).", "r²SCAN single point with band energies (4 atoms, 5,488 k-points, bands at 405 k-points, spin-polarised): 8 s on 16 vCPUs (AMD EPYC).", "Together these used 20 vCPU-minutes."]}}